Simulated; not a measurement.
{"formula": "CrFeCoGa", "space_group": "F-43m", "property": "surface energy and work function", "of": {"face": "(1 0 0)", "terminations": ["half a plane of FeCo, with CrGa at 1.44 Å beneath it as cut", "half a plane of FeCo, with CrGa at 1.44 Å beneath it as cut"]}, "method": {"name": "r²SCAN on a slab", "program": "dft", "known_error": "In our r²SCAN tests on four faces of Fe and Ni, work functions were 0.25 to 1.0 eV too low, and Fe's mean surface energy matched measurement; other magnets' are untested."}, "notes": ["The slab was started in the crystal's magnetic order, and no other was tried at the face.", "The surface stress is rough: in our test on one face of a metal, it went from 0.8 to 1.9 N/m with the mesh and the thickness.", "The moments are sizes, for each element's outermost atoms, however deep those lie. Each is within a sphere whose radius is about 0.4 of its atom's shortest bond, so a change in that bond at the face changes the value by that alone.", "The cut leaves half of one plane on each side, and a face that ends in a whole plane can have very different values.", "The cut breaks 24.0 Fe–Co (2.89 Å), 12.0 Co–Ga (2.50 Å), 12.0 Cr–Co (2.50 Å), 12.0 Cr–Fe (2.50 Å), 12.0 Cr–Ga (2.89 Å) and 12.0 Fe–Ga (2.50 Å) bonds per nm², for the two new faces together.", "The slab's two sides end in the same planes, but their atoms may lie differently, so its energy and stress are their means, and any pair of numbers has one for each.", "The slab is bare and stoichiometric. A learned potential (PET-OMat) chose its cut and starting positions, from which r²SCAN relaxed it, with its middle held. A reconstruction may have been missed, and no other thickness was tried.", "The remaining notes are on the crystal's structure and ground state.", "r²SCAN puts the magnetic metals Cr, Fe and Co too low in energy beside many of their compounds, so one that has been made can seem unstable, most of all where that element is among its competing phases.", "r²SCAN can give a metal moments that are too large, or that the real one lacks, and can choose the wrong order."], "structure": {"cell": {"a": 5.773}, "sites": [["Cr", "4a", 0, 0, 0], ["Fe", "4c", 0.25, 0.25, 0.25], ["Co", "4d", 0.75, 0.75, 0.75], ["Ga", "4b", 0.5, 0.5, 0.5]], "relaxed_in": "r²SCAN", "starting_structure": "a calculated one from the Materials Cloud three-dimensional crystals database, as copied in the data set Massive Atomic Diversity", "slab": {"atoms": 32, "thickness_A": 11.5, "surface_cell": {"a": 4.08, "b": 8.16, "gamma": 90.0}}}, "values": {"mean_surface_energy_J_per_m2": 2.45, "work_function_eV": [4.11, 4.07], "mean_tensile_surface_stress_averaged_over_directions_N_per_m": 1.4, "outer_atoms_move_out_from_slab_middle_A": [{"Fe": 0.0, "Co": -0.02}, {"Fe": -0.08, "Co": 0.02}], "moment_within_spheres_of_topmost_atoms_μB": [{"Fe": 2.78, "Co": 1.8, "Cr": {"least": 2.4, "greatest": 3.39}}, {"Fe": 2.97, "Co": 1.78, "Cr": {"least": 2.46, "greatest": 3.35}}], "their_moment_within_spheres_in_the_crystal_μB": [{"Fe": 1.97, "Co": 1.45, "Cr": 2.43}, {"Fe": 1.97, "Co": 1.45, "Cr": 2.43}]}, "ground_state": {"method": "r²SCAN", "program": "dft", "energy_above_hull_meV_per_atom": 184, "magnetic_order": "ferrimagnetic"}, "notes_on_the_results": {"notes": ["Another cut of this face gives 2.32 J/m², as the mean of its two sides."]}, "run_times": {"this_property": ["The learned potential PET-OMat, first guess at the structure, which DFT may not use (4 atoms): 7 s on 4 vCPUs (AMD EPYC).", "The learned potential PET-OMat, screening and relaxations of candidate slabs, 3 runs (at most 96 atoms): from 24 s (1 face) to 86 s (7 faces) on 16 vCPUs, summing to 2.3 min.", "r²SCAN relaxation in a fixed cell, 5 runs (spin-polarised, cell with vacuum): from 38 s (16 atoms, 81 k-points, 5 steps) to 3.7 min (32 atoms, 54 k-points, 7 steps) on 16 vCPUs (AMD EPYC), summing to 10 min.", "r²SCAN single point, 7 runs (spin-polarised): from 29 s (16 atoms, 196 k-points, cell with vacuum) to 3.9 min (32 atoms, 112 k-points, cell with vacuum) on 16 vCPUs (AMD EPYC), summing to 14 min.", "r²SCAN single point, 3 runs (4 atoms, spin-polarised): from 1.7 min (3,920 k-points) to 3.4 min (4,480 k-points) on 4 vCPUs (AMD EPYC), summing to 7.0 min.", "Together these used 7.7 vCPU-hours.", "These runs were for 5 cuts of its faces together."]}}